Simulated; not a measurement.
{"material": "amorphous Zn₅₅In₁₆Sn₁₅Si₁₄ oxide", "family": "amorphous oxide semiconductors", "design": {"base": "Zn", "second": "Si", "second_percent": 14, "third": "In", "third_percent": 16, "fourth": "Sn", "fourth_percent": 15}, "nominal_atomic_percent": {"In": 6.75, "O": 57.81, "Si": 5.91, "Sn": 6.33, "Zn": 23.21}, "method": "The learned potential PET-MAD-S 1.6 cooled 6 melts of about 99 atoms (starting temperature 2400 to 3000 K) at 54 to 66 K/ps, with its pressure corrected to DFT's, to 45% of their starting temperature, and then to 300 K in a few ps. r²SCAN+rVV10 then relaxed each glass's atoms and volume at 0 K. Springs kept the hot anions from pairing. So fast a quench leaves more disorder than a real glass has, and the composition may really crystallise or unmix. VASP then calculated the cells in r²SCAN+rVV10 at one k-point, without spin. A cell counts as relaxed if no force is over 0.15 eV/Å. A learned potential proposes how the ions follow a strain or a field, and directions in which it slides are pinned. That can leave one cell's modulus a fifth too high. The moduli are Voigt's averages, an upper bound. Neighbours are counted within 1.32 times the cation's usual distance to its three nearest anions, and their means are over the cations. The mean bond length averages each kind of bond's median. The formation energy is from the elements' crystals and molecules, whose runs had their own cutoff and k-meshes, with no correction. The electrons' responses are plain r²SCAN's. ε∞ is from our DFT code, by perturbation theory on a 3×3×3 mesh, with the cells as VASP had relaxed them. The ions' part of κ is VASP's, with Born charges from a finite field at one k-point. The spectrum is VASP's, of independent electrons on a 3×3×3 mesh, with the empty bands raised by HSE06's shift. Tauc's line is fitted where α is 30,000 to 200,000 per cm, and no gap is given where it ends well below the cells' lowest transitions. The index is at 633 nm, from our DFT code's ε∞, with that spectrum's dispersion.", "check_against_measurements": {"summary": "Against measurements on dense films and bulk glasses of oxides and oxynitrides, this method's mean error, and its root-mean-square error in a change, were: density 1% low and 5% (45 cases); Young's modulus 18% low and 21% (29 cases); index 1% high and 3% (34 cases); dielectric constant κ 3% low and 37% (76 cases); Tauc gap 13% low and 23% (31 cases, and 1 with no value). Over amorphous materials of all sorts, they were 1% high and 2% for 50 bond lengths, and 1% high and 13% for 53 coordination numbers. No formation energy or thermal conductivity was compared. Those cases had ε∞ from VASP's finite field at one k-point, so the index and κ with our DFT code's ε∞ haven't been compared with measurements.", "properties": {"density": {"bar": "met", "least_change_taken_as_resolved": "12%"}, "Young's modulus": {"bar": "missed, with an error in a change of 21% (23% among films), against a bar of 11% and 64% for predicting no change", "least_change_taken_as_resolved": "26%"}, "refractive index": {"bar": "missed, with an error in a change of 4.1% among films, against a bar of 3.5% and 19% for predicting no change", "least_change_taken_as_resolved": "7%"}, "dielectric constant κ": {"bar": "missed, with an error in a change of 37% (45% among films), against a bar of 15% and 90% for predicting no change", "least_change_taken_as_resolved": "57%"}, "mean bond length": {"bar": "missed, with an error in a change of 2.7% among films, against a bar of 2% and 22% for predicting no change", "least_change_taken_as_resolved": "4%"}, "mean coordination number": {"bar": "missed, with an error in a change of 13% (15% among films), against a bar of 10% and 69% for predicting no change", "least_change_taken_as_resolved": "17%"}}}, "density_g_per_cm3": {"mean": 5.551, "standard_error": 0.045, "cells": 6}, "youngs_modulus_gpa": {"mean": 101.501, "standard_error": 4.685, "cells": 6}, "refractive_index": {"mean": 1.988, "standard_error": 0.008, "cells": 4}, "static_dielectric_constant": {"mean": 12.786, "standard_error": 0.297, "cells": 4}, "mean_coordination": {"mean": 4.733, "standard_error": 0.04, "cells": 6}, "mean_bond_length_angstrom": {"mean": 1.996, "standard_error": 0.006, "cells": 6}, "formation_energy_ev_per_atom": {"mean": -1.888, "standard_error": 0.009, "cells": 6}, "reuss_lower_bound_on_youngs_modulus_gpa": 93.908, "neighbours": {"In": {"O": {"number": 5.675, "median_distance_angstrom": 2.153}}, "O": {"In": {"number": 0.66, "median_distance_angstrom": 2.153}, "Si": {"number": 0.407, "median_distance_angstrom": 1.634}, "Sn": {"number": 0.642, "median_distance_angstrom": 2.063}, "Zn": {"number": 1.744, "median_distance_angstrom": 1.997}}, "Si": {"O": {"number": 4.0, "median_distance_angstrom": 1.634}}, "Sn": {"O": {"number": 5.816, "median_distance_angstrom": 2.063}}, "Zn": {"O": {"number": 4.348, "median_distance_angstrom": 1.997}}}, "notes_on_the_results": {"remarks": ["HSE06's highest filled and lowest empty levels at Γ, which may be a defect's, lie 3.16, 2.78, 2.34, 2.79 eV apart in the cells. It puts the six levels on each side of the gap 1.23 eV further apart, on average, than r²SCAN does.", "No Tauc gap is given, since the fitted line ends below the cells' lowest transitions.", "The cells' own indices are 1.973, 2.011, 1.987, 1.983, and those cells' mean density is 5.513 g/cm³."]}, "run_times": ["r²SCAN response to a field in our DFT code, 4 runs (97 to 102 atoms): 27 to 32 s each on one H100."]}